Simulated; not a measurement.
{"formula": "CaPd3In6", "space_group": "P2_1/m", "property": "orbital make-up of the electronic states", "method": {"name": "r²SCAN, with Löwdin's projections of the states", "program": "our DFT code", "known_error": "In our tests on 61 crystals, our DFT code and VASP agreed within 0.05 eV on a centre and 1 point on a share nine times in ten, but another choice of orbitals often changes a share by 10 to 60% of itself, and typically moves a centre by 0.1 eV, or by 0.3 for an early metal's d and 0.7 for a metal's p."}, "notes": ["Our DFT code projects the states on free atoms' orbitals, made orthogonal by Löwdin's method, and our own script averages over energy, so counts and shares are approximate.", "A shell's centre is the mean energy of the middle 80% of its filled states, over all its element's atoms, and its marks are the means around their 10% and 90% points. Its count includes its share of the bonds, so a formally empty shell has one too.", "Energies are from the Fermi level, and states are counted down to −12 eV, or −17 for In 5s and In 5p. A shell may have gaps between its marks, so its centre is a mean and needn't be a level. Weight in a distant band can pull a mark far out, and the centre too.", "Densities of states are of both spins, and are converged to about 5%, except beside narrow peaks and in dips. Those at the Fermi level are averaged over about 0.1 eV, so beside a steep edge they take in its tail.", "The rest of the states lies in shells that aren't named, such as most elements' outer s, or in no orbital, as between the atoms. Most metals' empty p shells aren't projected on, so their neighbours' counts and shares take in part of that weight.", "The empty d shell of Ca is projected on for the shares, and not for the counts.", "The d shell of Ca is wide enough to take in part of the neighbours' states, so its weight at the Fermi level can be too high.", "These states are calculated without spin–orbit coupling, which would split In 5p."], "values": {"filled_shells": {"Pd 4d": {"electrons_per_atom": 9.4, "centre_eV": -3.35, "lower_mark_eV": -4.6, "upper_mark_eV": -2.2}, "In 5s": {"electrons_per_atom": 1.2, "centre_eV": -5.63, "lower_mark_eV": -8.3, "upper_mark_eV": -1.4}, "In 5p": {"electrons_per_atom": 2.0, "centre_eV": -3.15, "lower_mark_eV": -7.1, "upper_mark_eV": -0.5}}, "states_at_the_fermi_level_per_eV_per_atom": 0.35, "mean_states_per_eV_per_atom_in_ranges_from_the_fermi_level": {"−1.5 to 0 eV": 0.4, "−0.3 to 0 eV": 0.37, "0 to 0.3 eV": 0.37, "0 to 1.5 eV": 0.36}, "shares_at_the_fermi_level_percent": {"In 5p": 59, "Pd 4d": 13, "In 5s": 13, "Ca 3d": 9, "the rest": 6}, "states_at_the_fermi_level_per_eV_per_atom_of_its_element": {"Ca 3d": 0.31, "Pd 4d": 0.16, "In 5s": 0.077, "In 5p": 0.34}}, "structure": {"cell": {"a": 9.258, "b": 4.478, "c": 10.55, "beta": 93.46}, "sites": [["Ca", "2e", 0.1071, 0.25, 0.2508], ["Pd", "2e", 0.1129, 0.25, 0.671], ["Pd", "2e", 0.5008, 0.25, 0.3362], ["Pd", "2e", 0.7645, 0.25, 0.9576], ["In", "2e", 0.0846, 0.25, 0.93], ["In", "2e", 0.3606, 0.25, 0.5511], ["In", "2e", 0.4231, 0.25, 0.0761], ["In", "2e", 0.6512, 0.25, 0.7091], ["In", "2e", 0.7454, 0.25, 0.2156], ["In", "2e", 0.8777, 0.25, 0.4992]], "relaxed_in": "r²SCAN", "starting_structure": "a calculated one from the Alexandria database"}, "ground_state": {"method": "r²SCAN", "program": "our DFT code", "energy_above_hull_meV_per_atom": 71, "magnetic_order": "none"}, "notes_on_the_results": {"notes": ["Within 1.5 eV of the Fermi level the density of states, per eV and atom and averaged over about 0.1 eV, is highest (0.47) at the lower end of that range. Within 1.5 eV of the Fermi level it is lowest (0.32) at +1.20 eV."]}, "run_times": {"this_property": ["Our DFT code, r²SCAN single point with density of states, 2 runs (20 atoms, 128 k-points, 735-point k-mesh for the density of states): 2.0 to 2.6 min each on 16 vCPUs (Intel Xeon).", "Of these, the runs added for the analysis of the shells (methods run: r²SCAN) used 32 vCPU-minutes.", "Of these, the runs added for the analysis of the Fermi level (methods run: r²SCAN) used 42 vCPU-minutes.", "A calculation may also rest on runs that weren't added for it."]}}